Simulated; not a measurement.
{"formula": "Pt2B", "space_group": "Pnnm", "property": "plasma frequency and Fermi velocity", "method": {"name": "r²SCAN", "program": "The DFT code and BoltzTraP2 26.3.1", "known_error": "In our tests on 28 metals, its plasma frequencies missed the measured ones by 13% in the median and were mostly too high, most of all in the magnets Fe and FeSn, at 1.7 and 2.6 times the measured."}, "notes": ["BoltzTraP2 interpolated the bands from 408 irreducible k-points. The sums over the Fermi surface are at 300 K, without spin–orbit coupling. The plasma frequency is Drude's, unscreened. All electrons are taken to have one mean free path λ, which isn't calculated. Correlations that make electrons heavier are left out."], "values": {"plasma_frequency_eV": 5.85, "rms_fermi_velocity_1e5_m_per_s": 9.12, "resistivity_times_mean_free_path_1e-16_ohm_m2": 13.2, "lowest_plasma_frequency_eV": 4.88, "highest_plasma_frequency_eV": 6.88, "resistivity_times_mean_free_path_along_best_axis_1e-16_ohm_m2": 9.53, "resistivity_times_mean_free_path_along_worst_axis_1e-16_ohm_m2": 19.4}, "structure": {"cell": {"a": 4.25, "b": 5.631, "c": 3.282}, "sites": [["Pt", "4g", 0.2538, 0.3355, 0], ["B", "2a", 0, 0, 0]], "relaxed_in": "r²SCAN", "starting_structure": "a calculated one from the Alexandria database"}, "ground_state": {"method": "r²SCAN", "program": "dft", "energy_above_hull_meV_per_atom": 0, "magnetic_order": "none"}, "notes_on_the_results": {"notes": ["The plasma frequency is 6.88 eV along b, 5.60 along a and 4.88 along c, with a root mean square of 5.85.", "The resistivity times λ is 9.53 × 10⁻¹⁶ Ω m² along b, 14.2 along a and 19.4 along c, with a harmonic mean of 13.2."]}, "run_times": {"this_property": ["r²SCAN single point with band energies, 2 runs (6 atoms, 560 k-points): 10 s (bands at 168 k-points) and 14 s (bands at 320 k-points) on 4 vCPUs (AMD EPYC).", "r²SCAN single point with band energies (6 atoms, 560 k-points, bands at 408 k-points): 6 s on 16 vCPUs (Intel Xeon).", "BoltzTraP2, band interpolation and Boltzmann transport, 2 runs (6 atoms, 4 bands): 9 s (168 irreducible k-points) and 11 s (408 irreducible k-points) on 4 vCPUs (AMD EPYC).", "Together these used 4.5 vCPU-minutes."]}}